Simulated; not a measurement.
{"formula": "Cu2AuZn", "space_group": "P4/mmm", "property": "Bader charges", "method": {"name": "r²SCAN, with Bader's analysis of the density", "program": "our DFT code", "known_error": "In our tests on over 100 crystals, our DFT code's and VASP's mean charges of an element differed by 0.01 e in the median, and by about 0.3 e at most, in perchlorates, where our DFT code's match a calculation with all the electrons."}, "notes": ["A Bader charge is not an oxidation state: in a salt it's usually smaller, and in an alloy it also counts how the atoms share the space.", "Our own script averages the atoms' charges, and gives any maximum of the density on a bond between two like atoms of a non-metal or metalloid to those atoms.", "Electrons between the atoms, as in an electride, count as an atom's unless the density has a maximum there.", "The values leave out spin–orbit coupling."], "structure": {"cell": {"a": 3.795, "c": 3.759}, "sites": [["Cu", "2e", 0, 0.5, 0.5], ["Au", "1a", 0, 0, 0], ["Zn", "1c", 0.5, 0.5, 0]], "relaxed_in": "r²SCAN", "starting_structure": "a calculated one from the Alexandria database"}, "values": {"mean_charges_e": {"Cu": 0.13, "Au": -0.7, "Zn": 0.44}, "mean_basin_volumes_Å3": {"Cu": 11.8, "Au": 18.9, "Zn": 11.6}}, "ground_state": {"method": "r²SCAN", "program": "our DFT code", "energy_above_hull_meV_per_atom": 0, "magnetic_order": "none"}, "run_times": {"this_property": ["Our DFT code, r²SCAN single point with Bader charges (4 atoms, 3,920 k-points): 23 s on 4 vCPUs (AMD EPYC)."]}}